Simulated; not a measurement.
{"formula": "Na2CoSe2", "space_group": "Ibam", "property": "band gap", "method": {"name": "HSE06, without phonons or spin–orbit coupling", "program": "dft", "known_error": "In our tests on 44 magnetic insulators of 3d metals, HSE06 missed the measured gap, mostly an edge of absorption, by 0.7 eV on average, and was usually too wide."}, "notes": ["HSE06 can open a false gap in a magnetic chalcogenide, pnictide or intermetallic compound of V, Cr, Fe, Co or Ni that is really a metal, or make a real gap far too wide: in one of our tests three times the measured one.", "Excitations within a partly filled d shell can absorb light far below this gap.", "Coordinates of k are in the reciprocal axes of the conventional cell.", "The remaining notes are on the crystal's structure and ground state.", "r²SCAN can choose the wrong magnetic order, or give one to a crystal that really has none."], "values": {"band_gap_eV": 3.0, "gap_type": "indirect", "valence_top_at": "zone-boundary point k = (0.5, 0, 0.5)", "conduction_bottom_at": "zone-boundary point k = (0, 1, 0)", "least_direct_gap_eV": 3.23, "least_direct_gap_at": "zone-boundary point k = (0.5, 0.5, 0.5)"}, "structure": {"cell": {"a": 6.499, "b": 11.786, "c": 5.984}, "sites": [["Na", "8j", 0.1632, 0.3591, 0], ["Co", "4a", 0, 0, 0.25], ["Se", "8j", 0.2097, 0.1127, 0]], "relaxed_in": "r²SCAN", "starting_structure": "a calculated one from the Materials Project"}, "ground_state": {"method": "r²SCAN", "program": "dft", "energy_above_hull_meV_per_atom": 0, "band_gap_eV": 1.33, "magnetic_order": "antiferromagnetic"}, "run_times": {"this_property": ["HSE06 single point with band energies (10 atoms, 32 k-points, bands at 6 k-points, spin-polarised): 60 s on 16 vCPUs (AMD EPYC)."]}}